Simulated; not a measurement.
{"formula": "Ca3Al2As4", "space_group": "C2/c", "property": "point defect", "of": {"defect": "La on Ca's site", "site": ["Ca", "8f", 0.1214, 0.372, 0.9758]}, "method": {"name": "HSE06 supercell at one k-point, with the atoms held where r²SCAN left them after a search in PBEsol, and corrected for its size", "program": "VASP 6.6.1, with our DFT code for the band gap and the permittivities, and pydefect 0.10.1 for the correction", "known_error": "Twenty donors' levels were 0.13 eV from measured ones on average, but the eight deeper than 0.1 eV were 0.3 off and the worst 1.2."}, "notes": ["Where La has a partly filled d or f shell, its levels are less sure, since its structures and spins are r²SCAN's, and a hybrid too can misplace such a shell.", "Each charge's spin was chosen in PBEsol, at a k-point that splits degenerate levels, so a higher one may be the true one. Only the nearest neighbours are listed, so longer bonds may be left out.", "The remaining notes are on the crystal's structure and ground state.", "The gap in r²SCAN is typically 20 to 30% too narrow, by our tests."], "caution": "Some of these results are doubtful; see the notes after them.", "values": {"host_band_gap_eV": 1.73, "stable_charges": null, "transition_levels": [{"charges": "+1/0", "above_valence_band_eV": null, "below_conduction_band_eV": null}, {"charges": "0/-1", "above_valence_band_eV": null, "below_conduction_band_eV": null}]}, "structure": {"cell": {"a": 12.982, "b": 10.108, "c": 6.636, "beta": 90.79}, "sites": [["Ca", "4e", 0, 0.0988, 0.25], ["Ca", "8f", 0.1214, 0.372, 0.9758], ["Al", "8f", 0.2038, 0.1241, 0.5891], ["As", "8f", 0.1115, 0.3294, 0.4763], ["As", "8f", 0.1544, 0.088, 0.9381]], "relaxed_in": "r²SCAN", "starting_structure": "a calculated one from the Materials Project"}, "ground_state": {"method": "r²SCAN", "program": "our DFT code", "energy_above_hull_meV_per_atom": 0, "magnetic_order": "none"}, "notes_on_the_results": {"notes": ["Charges from +1 to −3 were calculated, in a supercell of 54 atoms whose images lie 10.1 Å apart. There, at one mean-value k-point, away from Γ, VASP relaxed 19 defect structures with PBEsol, and then, with r²SCAN, the best at each charge that the defect held. A relaxation stops, often at its first step in the second functional, once it is predicted to gain under 4 meV more in the first or 8 meV in the second, and that gain is counted. One that runs out of steps may have up to 50 meV left. The size correction (after Kumagai and Oba) uses a static permittivity of 14 to 24 by axis. Of two sites it is on the one that is lowest at a charge of +1, by 0.05 eV in PBEsol. Its other charges were started only there, and on another site its levels may differ.", "VASP then ran HSE06 on four of the defect's structures and on the perfect cell, with the atoms held. Those are the states that were stable in r²SCAN or might become so, and the hybrid hasn't tested any other charge. The valence-band top is the perfect cell's highest level, moved by r²SCAN's step from its k-point to the true top, and the gap of 1.7 eV is HSE06's by our DFT code.", "The study in r²SCAN has these doubts. At a charge of 0 the electron settles on La, whose empty 4f levels r²SCAN puts too low, so that charge's energy and levels aren't settled. At a charge of −1 the electron settles on La, whose empty 4f levels r²SCAN puts too low, so that charge's energy and levels aren't settled. Whether a charge more negative than 0 is stable isn't known, since that turns on an energy that this method can't give. The hybrid ran only on its structures, so a level beside a charge of 0 and −1 isn't settled here either.", "As the Fermi level rises through the gap, the defect's charge seems to go from +1 to 0, then −1. (+1/0) isn't settled, and came out 1.43 eV above the valence-band top and 0.30 eV below the conduction-band bottom. (0/−1) isn't settled, and came out 1.70 eV above the valence-band top and 0.03 eV below the conduction-band bottom.", "Counting from the valence-band top, the study from r²SCAN's energies, in the same gap, has (+1/0) at 1.40 eV; (0/−1) at 1.63 eV. Not all of that study's levels are settled.", "At a charge of +1, it has 6 As at 2.95 to 3.29 Å and 1 Al at 3.49 Å, where Ca had 6 As at 2.91 to 3.35 Å and 1 Al at 3.44 Å. At a charge of 0, with one unpaired electron and 54% of the atoms' spin on one La, it has 6 As at 3.00 to 3.37 Å and 1 Al at 3.51 Å, where Ca had 6 As at 2.91 to 3.35 Å and 1 Al at 3.44 Å. At a charge of −1, with two unpaired electrons and 52% of the atoms' spin on one La, it has 6 As at 3.04 to 3.40 Å and 1 Al at 3.47 Å, where Ca had 6 As at 2.91 to 3.35 Å and 1 Al at 3.44 Å.", "Another form of this crystal is 4 meV per atom lower, so this one may be unstable to a distortion that this supercell can't hold."]}, "run_times": {"this_property": ["Our DFT code, r²SCAN single point (18 atoms, 24 k-points): 9 s on 4 vCPUs (AMD EPYC).", "Our DFT code, HSE06 single point with band energies (18 atoms, 36 k-points, bands at 1 k-point): 2.3 min on 32 vCPUs (AMD EPYC).", "Our DFT code, r²SCAN single point with band energies (18 atoms, 50 k-points, bands at 4 k-points): 15 s on 4 vCPUs (AMD EPYC).", "Our DFT code, r²SCAN DFPT Γ-point phonons, permittivity and Born charges with their ground state (18 atoms, 54 k-points, further k-points of its own for the field's response): 3.0 min on 16 vCPUs (AMD EPYC).", "pydefect, finite-size charge corrections, 25 runs: 2 to 4 s each on 4 vCPUs, summing to 57 s.", "Its runs, timed or not, include those on the perfect crystal, and the semilocal search for the defect's structures."]}}